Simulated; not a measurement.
{"material": "amorphous Si₀.₈Ge₀.₂O₁.₇₁N₀.₁₉ on 4H-SiC", "family": "amorphous insulators on GaN and silicon carbide", "design": {"channel": "4H-SiC", "host": "Si", "guest": "Ge", "share": 0.2, "nitrogen": 0.1}, "what": "one cell of amorphous Si₀.₈Ge₀.₂O₁.₇₁N₀.₁₉", "formula": "Ge8N8O68Si32", "method": "Quenched from the melt with the learned potential PET-MAD, which also gave the vibrations, and relaxed with its cell in r²SCAN (our DFT code). The gap with vibrations is from one snapshot, so its difference from the gap at rest is noisy. A gap is at Γ. It passes over one filled level for every 20 anions, and up to as many empty ones that are spread over fewer than ten atoms. The optical permittivity is from r²SCAN in VASP.", "check_against_measurements": {"summary": "Barriers for holes were compared with 18 photoemission values from three groups, mostly of simple oxides on GaN. A change of insulator within one group's values was 0.63 eV off, against 1.03 eV for predicting no change, but among the metal oxides alone it was hardly better than predicting no change. Barriers for electrons failed the same check (1.6 eV off, no better than no change), and oxynitrides, the interface's own dipole and the other properties are unchecked.", "properties": {"barrier for holes": {"bar": "missed, with an error in a change of 0.63 eV, where 0.5 was allowed and predicting no change gives 1.03", "least_change_taken_as_resolved": "0.65 eV"}}, "failed": {"barrier for electrons": "an error in a change of 1.63 eV, against a bar of 0.50 and 1.60 for predicting no change"}}, "known_limit": "Against 12 measured cases on GaN and SiC, ten of this method's conduction edges were within about 0.8 eV, as often high as low. MgO's was about 3 eV too low, and that of an oxide of Al and Ti 1.5 eV too high. So a change in the barrier for electrons between insulators was no better than predicting none.", "caveats": ["By our own rule, a cell is partly crystallised if its cations' strongest Bragg peak is over half a perfect crystal's. Glassy ones have 0.15 to 0.4 of it, and some lie between.", "The hybrid's gaps of these glasses can miss those of real films by about 2 eV either way. Silica's is 9.9 eV against a measured 8.9 (Afanas'ev and Stesmans, 2000), and MgO's barriers on GaN are 2.3 eV for holes and 0.1 for electrons, against a measured 1.2 and 2.8 (Supardan and colleagues, 2019)."], "quench_ps": 13.8, "partly_crystallised": false, "density_g_cm3": 2.532, "optical_permittivity_zz": 2.316, "gap_ev": {"r2scan": 3.964, "hse06": 5.072, "dielectric_dependent_pbe0": 7.67, "dielectric_dependent_pbe0_with_vibrations": 7.421}, "cations": {"Ge": {"anions_around": 4.0, "median_bond_angstrom": 1.749}, "Si": {"anions_around": 4.0, "median_bond_angstrom": 1.627}}, "largest_force_left_ev_angstrom": 0.041, "structure_from_learned_potential": {"lattice_angstrom": [[12.174, 0.0, 0.0], [0.0, 12.174, 0.0], [0.0, 0.0, 12.174]], "sites_fractional": [["O", 0.4956, 0.3577, 0.0824], ["N", 0.1045, 0.8911, 0.0158], ["O", 0.2833, 0.356, 0.5433], ["O", 0.4032, 0.6509, 0.1568], ["Si", 0.439, 0.7168, 0.2656], ["O", 0.5232, 0.598, 0.7422], ["O", 0.3467, 0.2776, 0.9548], ["Si", 0.8599, 0.0558, 0.4526], ["Si", 0.8691, 0.2048, 0.8661], ["Si", 0.5219, 0.5444, 0.4438], ["O", 0.0693, 0.9273, 0.6731], ["Ge", 0.3744, 0.8642, 0.5739], ["Si", 0.9632, 0.6349, 0.5679], ["O", 0.8898, 0.0969, 0.7949], ["Si", 0.6087, 0.3268, 0.676], ["O", 0.1691, 0.3737, 0.7132], ["Si", 0.0921, 0.4813, 0.7244], ["Si", 0.8966, 0.4461, 0.1457], ["Si", 0.3115, 0.0691, 0.7462], ["Si", 0.7565, 0.4965, 0.545], ["O", 0.941, 0.9734, 0.5177], ["O", 0.9687, 0.4342, 0.7247], ["O", 0.8026, 0.1693, 0.9761], ["O", 0.8202, 0.011, 0.3342], ["Si", 0.2219, 0.8196, 0.3923], ["Si", 0.9522, 0.8921, 0.6207], ["O", 0.2076, 0.042, 0.1912], ["N", 0.9033, 0.8068, 0.3378], ["O", 0.7083, 0.3611, 0.9874], ["O", 0.6893, 0.0082, 0.8293], ["O", 0.6407, 0.5574, 0.934], ["Ge", 0.1662, 0.0245, 0.0548], ["O", 0.2603, 0.7923, 0.5192], ["O", 0.4769, 0.4232, 0.4037], ["O", 0.8524, 0.9058, 0.7109], ["N", 0.9741, 0.5974, 0.4311], ["Si", 0.8939, 0.3891, 0.8211], ["Si", 0.9684, 0.9505, 0.0286], ["N", 0.1702, 0.7821, 0.8017], ["O", 0.4569, 0.9169, 0.4677], ["O", 0.491, 0.2253, 0.2494], ["O", 0.7592, 0.0625, 0.542], ["O", 0.0385, 0.3738, 0.4144], ["O", 0.5467, 0.0092, 0.6422], ["O", 0.4369, 0.0274, 0.2943], ["Si", 0.9059, 0.9235, 0.2716], ["O", 0.916, 0.1765, 0.4441], ["O", 0.0278, 0.0747, 0.0347], ["O", 0.4967, 0.6281, 0.3457], ["O", 0.2868, 0.1873, 0.6895], ["N", 0.3046, 0.9501, 0.6708], ["O", 0.1996, 0.9531, 0.39], ["Si", 0.3921, 0.3946, 0.0051], ["Si", 0.8257, 0.9816, 0.8162], ["O", 0.6687, 0.2223, 0.14], ["O", 0.1087, 0.2203, 0.5719], ["Si", 0.9921, 0.7055, 0.3356], ["N", 0.3369, 0.8039, 0.3137], ["O", 0.1204, 0.746, 0.3575], ["O", 0.9635, 0.2971, 0.8949], ["O", 0.7012, 0.4064, 0.6278], ["Ge", 0.0471, 0.2334, 0.4426], ["Si", 0.0591, 0.6054, 0.1142], ["O", 0.7988, 0.5228, 0.0921], ["Ge", 0.5706, 0.069, 0.7733], ["O", 0.8946, 0.9217, 0.1354], ["O", 0.1354, 0.1633, 0.3542], ["O", 0.1839, 0.6087, 0.1612], ["N", 0.433, 0.0935, 0.831], ["O", 0.1509, 0.5538, 0.8227], ["O", 0.502, 0.318, 0.5989], ["O", 0.2025, 0.0231, 0.8161], ["O", 0.8037, 0.2944, 0.7865], ["O", 0.4439, 0.5739, 0.547], ["Si", 0.7648, 0.2652, 0.0608], ["Si", 0.7457, 0.4884, 0.9762], ["Si", 0.4391, 0.9007, 0.3349], ["Si", 0.538, 0.2393, 0.1278], ["O", 0.8412, 0.4926, 0.8828], ["O", 0.3093, 0.4738, 0.0709], ["Ge", 0.1528, 0.7634, 0.9535], ["Si", 0.1815, 0.9111, 0.7397], ["O", 0.2772, 0.694, 0.9898], ["Ge", 0.411, 0.33, 0.4892], ["O", 0.8953, 0.4597, 0.2747], ["Si", 0.4302, 0.6439, 0.6586], ["O", 0.9545, 0.7662, 0.5834], ["O", 0.3841, 0.2017, 0.4295], ["O", 0.9867, 0.6534, 0.2121], ["Ge", 0.5451, 0.502, 0.8429], ["Si", 0.4717, 0.1426, 0.3492], ["O", 0.4939, 0.1455, 0.0419], ["Si", 0.2959, 0.6066, 0.0909], ["O", 0.0496, 0.6729, 0.9991], ["N", 0.0817, 0.5988, 0.6424], ["O", 0.4226, 0.4774, 0.9064], ["O", 0.0191, 0.996, 0.2828], ["O", 0.8827, 0.9312, 0.9257], ["O", 0.6337, 0.1886, 0.6829], ["O", 0.5255, 0.8237, 0.2638], ["Si", 0.1788, 0.6558, 0.7358], ["O", 0.2885, 0.075, 0.9983], ["O", 0.8354, 0.4235, 0.4685], ["O", 0.0128, 0.4813, 0.0921], ["Si", 0.9406, 0.4645, 0.397], ["Si", 0.1395, 0.0386, 0.306], ["Ge", 0.6249, 0.094, 0.5548], ["O", 0.8393, 0.5845, 0.6047], ["O", 0.5827, 0.1336, 0.4265], ["O", 0.6513, 0.5482, 0.4784], ["Si", 0.2115, 0.2815, 0.6286], ["O", 0.5777, 0.3689, 0.7966], ["O", 0.8688, 0.317, 0.1228], ["O", 0.3045, 0.6339, 0.6973], ["O", 0.4609, 0.7718, 0.6409], ["Si", 0.3894, 0.1499, 0.9599]]}, "structure_after_r2scan": {"lattice_angstrom": [[11.751, -0.093, -0.376], [-0.093, 11.97, -0.072], [-0.376, -0.072, 12.506]], "sites_fractional": [["O", 0.505, 0.3619, 0.08], ["N", 0.0951, 0.8932, 0.0243], ["O", 0.265, 0.343, 0.5416], ["O", 0.4275, 0.6569, 0.1694], ["Si", 0.4468, 0.7234, 0.2814], ["O", 0.5074, 0.6415, 0.7829], ["O", 0.3374, 0.278, 0.9593], ["Si", 0.832, 0.0271, 0.4434], ["Si", 0.8698, 0.2084, 0.8626], ["Si", 0.5103, 0.5499, 0.4684], ["O", 0.0674, 0.9091, 0.6585], ["Ge", 0.3801, 0.8801, 0.5821], ["Si", 0.9663, 0.6207, 0.5605], ["O", 0.8861, 0.0993, 0.7904], ["Si", 0.6198, 0.3322, 0.6742], ["O", 0.1579, 0.3647, 0.709], ["Si", 0.1072, 0.4857, 0.7298], ["Si", 0.9198, 0.4268, 0.1482], ["Si", 0.3082, 0.0718, 0.7525], ["Si", 0.7556, 0.4666, 0.5264], ["O", 0.9252, 0.9525, 0.5084], ["O", 0.9845, 0.4655, 0.7709], ["O", 0.7926, 0.1669, 0.9599], ["O", 0.805, 0.9925, 0.3196], ["Si", 0.2246, 0.8337, 0.3848], ["Si", 0.9387, 0.8776, 0.614], ["O", 0.1941, 0.0694, 0.1956], ["N", 0.889, 0.7855, 0.3133], ["O", 0.7056, 0.3588, 0.9874], ["O", 0.6798, 0.0024, 0.8102], ["O", 0.6465, 0.5651, 0.9525], ["Ge", 0.1537, 0.0332, 0.0624], ["O", 0.2753, 0.8071, 0.506], ["O", 0.4523, 0.4331, 0.4232], ["O", 0.8476, 0.9036, 0.7039], ["N", 0.9793, 0.591, 0.4254], ["Si", 0.9098, 0.3999, 0.8488], ["Si", 0.9527, 0.9477, 0.0252], ["N", 0.1633, 0.7874, 0.8128], ["O", 0.4703, 0.9402, 0.4679], ["O", 0.5003, 0.2435, 0.2486], ["O", 0.7225, 0.0024, 0.5185], ["O", 0.0127, 0.363, 0.4638], ["O", 0.5195, 0.0426, 0.6417], ["O", 0.4402, 0.0393, 0.287], ["Si", 0.8918, 0.9064, 0.2564], ["O", 0.8794, 0.1564, 0.4547], ["O", 0.0094, 0.0768, 0.0354], ["O", 0.4818, 0.6412, 0.3779], ["O", 0.288, 0.1867, 0.6894], ["N", 0.303, 0.9484, 0.6809], ["O", 0.2033, 0.9688, 0.3831], ["Si", 0.4094, 0.3942, 0.9862], ["Si", 0.8183, 0.9806, 0.8055], ["O", 0.677, 0.2164, 0.1367], ["O", 0.0947, 0.1927, 0.5797], ["Si", 0.9916, 0.6968, 0.3263], ["N", 0.3396, 0.8178, 0.3082], ["O", 0.12, 0.7527, 0.3579], ["O", 0.9743, 0.293, 0.9098], ["O", 0.7142, 0.3538, 0.5864], ["Ge", 0.0157, 0.2173, 0.4594], ["Si", 0.0776, 0.5936, 0.1118], ["O", 0.8087, 0.506, 0.1162], ["Ge", 0.5657, 0.0919, 0.7748], ["O", 0.8747, 0.9144, 0.1224], ["O", 0.0981, 0.1666, 0.3587], ["O", 0.2112, 0.5941, 0.1529], ["N", 0.4273, 0.0946, 0.8414], ["O", 0.1956, 0.557, 0.8133], ["O", 0.4958, 0.3098, 0.6096], ["O", 0.191, 0.0292, 0.8101], ["O", 0.8167, 0.3122, 0.7895], ["O", 0.4509, 0.5783, 0.579], ["Si", 0.7665, 0.2567, 0.0527], ["Si", 0.7505, 0.4878, 0.9964], ["Si", 0.4459, 0.9147, 0.3307], ["Si", 0.5428, 0.2426, 0.1291], ["O", 0.8523, 0.4969, 0.9157], ["O", 0.3482, 0.5052, 0.0253], ["Ge", 0.1535, 0.7716, 0.9605], ["Si", 0.175, 0.9106, 0.7422], ["O", 0.2914, 0.7256, 0.0069], ["Ge", 0.4002, 0.3258, 0.4994], ["O", 0.9562, 0.4234, 0.2719], ["Si", 0.4408, 0.6717, 0.6711], ["O", 0.9292, 0.7478, 0.5821], ["O", 0.3744, 0.2092, 0.4139], ["O", 0.0093, 0.6353, 0.2102], ["Ge", 0.5618, 0.5208, 0.8391], ["Si", 0.4713, 0.1609, 0.3414], ["O", 0.4866, 0.1435, 0.0527], ["Si", 0.3209, 0.6209, 0.0858], ["O", 0.0627, 0.6632, 0.0002], ["N", 0.0888, 0.5996, 0.6452], ["O", 0.4602, 0.424, 0.873], ["O", 0.0121, 0.9788, 0.271], ["O", 0.8735, 0.9259, 0.9148], ["O", 0.6276, 0.221, 0.7493], ["O", 0.5406, 0.8306, 0.286], ["Si", 0.187, 0.6682, 0.7373], ["O", 0.2767, 0.0723, 0.0008], ["O", 0.8061, 0.4298, 0.4145], ["O", 0.0284, 0.4678, 0.0845], ["Si", 0.9396, 0.4554, 0.3936], ["Si", 0.1247, 0.0476, 0.3029], ["Ge", 0.5841, 0.0404, 0.5201], ["O", 0.8583, 0.538, 0.5917], ["O", 0.5804, 0.147, 0.4277], ["O", 0.6449, 0.5431, 0.4982], ["Si", 0.1993, 0.2707, 0.6284], ["O", 0.6293, 0.4494, 0.7411], ["O", 0.8824, 0.2999, 0.1147], ["O", 0.3082, 0.6913, 0.688], ["O", 0.4879, 0.792, 0.6302], ["Si", 0.3811, 0.1482, 0.9643]]}, "run_times": ["r²SCAN and HSE06 on the channel's crystal in our DFT code (8 atoms): 8 s on 16 vCPUs (Intel Xeon).", "melt, quench and vibrations of the glass with PET-MAD, 6 runs (116 atoms): 2,434 to 2,591 s each on 4 vCPUs (AMD EPYC).", "r²SCAN relaxation of the glass in our DFT code, with no result: 590 s on 16 vCPUs (AMD EPYC).", "r²SCAN relaxation of the glass in our DFT code, 5 runs (116 atoms): 191 to 899 s each on 16 vCPUs (AMD EPYC).", "levels of the glass in our DFT code, once with HSE06 and twice with dielectric-dependent PBE0, 5 runs (116 atoms): 229 to 777 s each on 16 vCPUs (AMD EPYC, Intel Xeon).", "melt and quench of the insulator on the channel with PET-MAD, 10 runs (281 atoms): 717 to 2,177 s each on 16 vCPUs (AMD EPYC, Intel Xeon).", "r²SCAN relaxation of the stack in our DFT code, 10 runs (377 atoms): 164 to 499 s each on 16 vCPUs (AMD EPYC, Intel Xeon)."]}